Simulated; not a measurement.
{"material": "Si₀.₇₅Ge₀.₂₅/Si₀.₈₇₅Ge₀.₁₂₅ on Si(001)", "family": "junctions of silicon, germanium and tin", "design": {"substrate": "Si", "face": "001", "first": "Si0.75Ge0.25", "second": "Si0.875Ge0.125"}, "junction": "Si₀.₇₅Ge₀.₂₅/Si₀.₈₇₅Ge₀.₁₂₅ on Si(001)", "substrate": "Si", "face": "001", "method": "VASP. Each layer is strained to the substrate's lattice and relaxed in r²SCAN+rVV10. Its band edges are HSE06's, plus the shift that spin–orbit coupling gives the valence edge in r²SCAN. A superlattice of the two, relaxed in r²SCAN, lines them up. An alloy's conduction edge is the centre of its lowest unfolded valley. Its valence edge comes from the centre of its cell's three top levels, split again by the standard three-band formula, with its parents' calculated splitting under this strain and the cell's own strength of spin–orbit coupling.", "check_against_measurements": {"summary": "Against 19 measured junctions on (001), the barrier for holes missed by 0.10 eV on average, which passed narrowly. Most were measured by only one laboratory each, 17 have pure silicon as one side, and only three differ in tin, by up to 10%. The four barriers for electrons all join silicon to alloys with at most 35% germanium, so those in germanium-rich or tin alloys are unchecked, as are junctions of germanium with its tin alloys, the (110) face and the gaps.", "properties": {"barrier for holes": {"bar": "met", "least_change_taken_as_resolved": "0.2 eV"}, "barrier for electrons": {"bar": "missed, with only four measured junctions against the six needed, though those were 0.05 eV off on average", "least_change_taken_as_resolved": "0.2 eV"}}}, "limits": "The atoms are at rest and the interfaces abrupt. Each layer is taken as coherent and uniform, whether or not it could be grown so. This method's gaps are mostly too small, by up to about 0.3 eV in cubic III–V compounds, 0.5 in cubic II–VI ones and 0.9 in ZnO, so it can close a narrow gap that is really open. Against the centre of the top levels in cells of 256 atoms, in r²SCAN without spin–orbit coupling, an alloy's valence edge was mostly within 0.04 eV, but up to 0.12 too low in alloys of very unlike anions, whose highest, partly localised level lay up to 0.18 above it. The small cell also mixes the valleys, so the conduction edge can lie 0.3 eV above the cell's lowest level, and is then uncertain by about 0.1.", "definition": "A barrier is the step in energy that a carrier meets in passing from the first layer into the second, as the mean of the superlattice's two interfaces. For electrons it is the second layer's conduction edge less the first's, and for holes the first layer's valence edge less the second's.", "barriers_eV": {"HSE06": {"electrons": -0.045, "holes": 0.12}, "HSE06 with spin–orbit coupling": {"electrons": -0.045, "holes": 0.131}}, "alignment_as_calculated": "of type II, with electrons in the second layer and holes in the first, whose edges lie 0.89 eV apart, though its smaller barrier is near enough to zero for the method's error to change the type", "first_layer": {"material": "Si0.75Ge0.25", "cell": "one special quasirandom structure of 32 atoms", "unstrained_a_by_Vegards_law_A": 5.486, "mean_strain_in_plane_percent": -0.98, "strain_along_growth_axis_percent": 0.56, "mean_tensile_stress_in_plane_GPa": -1.6, "mean_bond_lengths_A": {"Ge–Ge": 2.42, "Si–Ge": 2.38, "Si–Si": 2.348}, "band_gap_eV": {"HSE06": 0.975, "HSE06 with spin–orbit coupling": 0.935}, "HSE06_valleys_above_conduction_edge_eV": {"Δ": [0.0, 0.0, 0.12], "X": [0.1, 0.12, 0.21], "L": [0.86, 0.87, 0.86, 0.87], "Γ": [2.13]}, "splitting_of_top_two_valence_bands_from_its_parents_under_this_strain_eV": 0.054, "small_cells_own_highest_level_above_the_valence_edge_eV": -0.001, "structure_before_relaxing": {"cell_A": [[7.682, 0.0, 0.0], [0.0, 7.682, 0.0], [0.0, 0.0, 11.074]], "symbols": ["Si", "Si", "Si", "Ge", "Ge", "Si", "Si", "Si", "Si", "Si", "Si", "Si", "Ge", "Si", "Ge", "Si", "Si", "Si", "Si", "Si", "Ge", "Si", "Si", "Si", "Si", "Ge", "Ge", "Si", "Si", "Ge", "Si", "Si"], "positions_A": [[0.0, 0.0, 0.692], [1.92, 0.0, 2.076], [1.92, 1.92, 3.461], [0.0, 1.92, 4.845], [0.0, 0.0, 6.229], [1.92, 0.0, 7.614], [1.92, 1.92, 8.998], [0.0, 1.92, 10.382], [0.0, 3.841, 0.692], [1.92, 3.841, 2.076], [1.92, 5.762, 3.461], [0.0, 5.762, 4.845], [0.0, 3.841, 6.229], [1.92, 3.841, 7.614], [1.92, 5.762, 8.998], [0.0, 5.762, 10.382], [3.841, 0.0, 0.692], [5.762, 0.0, 2.076], [5.762, 1.92, 3.461], [3.841, 1.92, 4.845], [3.841, 0.0, 6.229], [5.762, 0.0, 7.614], [5.762, 1.92, 8.998], [3.841, 1.92, 10.382], [3.841, 3.841, 0.692], [5.762, 3.841, 2.076], [5.762, 5.762, 3.461], [3.841, 5.762, 4.845], [3.841, 3.841, 6.229], [5.762, 3.841, 7.614], [5.762, 5.762, 8.998], [3.841, 5.762, 10.382]]}, "structure_after_relaxing": {"cell_A": [[7.682, 0.0, 0.0], [0.0, 7.682, 0.0], [0.0, 0.0, 11.033]], "symbols": ["Si", "Si", "Si", "Ge", "Ge", "Si", "Si", "Si", "Si", "Si", "Si", "Si", "Ge", "Si", "Ge", "Si", "Si", "Si", "Si", "Si", "Ge", "Si", "Si", "Si", "Si", "Ge", "Ge", "Si", "Si", "Ge", "Si", "Si"], "positions_A": [[0.004, 0.008, 0.696], [1.928, -0.003, 2.059], [1.948, 1.92, 3.406], [0.002, 1.912, 4.779], [0.003, -0.018, 6.235], [1.925, 0.024, 7.614], [1.925, 1.92, 8.973], [0.011, 1.918, 10.343], [0.024, 3.835, 0.669], [1.924, 3.845, 2.053], [1.925, 5.763, 3.429], [0.031, 5.769, 4.81], [0.024, 3.858, 6.206], [1.948, 3.817, 7.593], [1.928, 5.762, 8.978], [-0.015, 5.765, 10.369], [3.837, 0.003, 0.69], [5.754, 0.023, 2.045], [5.732, 1.9, 3.431], [3.836, 1.936, 4.802], [3.838, 0.006, 6.212], [5.757, -0.003, 7.631], [5.759, 1.901, 8.999], [3.832, 1.914, 10.348], [3.818, 3.839, 0.665], [5.759, 3.816, 2.037], [5.758, 5.783, 3.456], [3.81, 5.745, 4.829], [3.817, 3.833, 6.185], [5.732, 3.844, 7.61], [5.755, 5.782, 9.005], [3.857, 5.769, 10.373]]}}, "second_layer": {"material": "Si0.875Ge0.125", "cell": "one special quasirandom structure of 32 atoms", "unstrained_a_by_Vegards_law_A": 5.459, "mean_strain_in_plane_percent": -0.49, "strain_along_growth_axis_percent": 0.29, "mean_tensile_stress_in_plane_GPa": -0.7, "mean_bond_lengths_A": {"Ge–Ge": 2.422, "Si–Ge": 2.383, "Si–Si": 2.35}, "band_gap_eV": {"HSE06": 1.05, "HSE06 with spin–orbit coupling": 1.022}, "HSE06_valleys_above_conduction_edge_eV": {"Δ": [0.0, 0.0, 0.07], "X": [0.08, 0.12, 0.16], "L": [0.98, 0.98, 0.99, 0.98], "Γ": [2.13]}, "splitting_of_top_two_valence_bands_from_its_parents_under_this_strain_eV": 0.032, "small_cells_own_highest_level_above_the_valence_edge_eV": -0.001, "structure_before_relaxing": {"cell_A": [[7.682, 0.0, 0.0], [0.0, 7.682, 0.0], [0.0, 0.0, 10.969]], "symbols": ["Si", "Si", "Si", "Si", "Si", "Si", "Si", "Si", "Si", "Si", "Si", "Si", "Si", "Si", "Si", "Si", "Si", "Si", "Si", "Ge", "Si", "Ge", "Si", "Ge", "Si", "Si", "Si", "Si", "Si", "Si", "Ge", "Si"], "positions_A": [[0.0, 0.0, 0.686], [1.92, 0.0, 2.057], [1.92, 1.92, 3.428], [0.0, 1.92, 4.799], [0.0, 0.0, 6.17], [1.92, 0.0, 7.541], [1.92, 1.92, 8.912], [0.0, 1.92, 10.283], [0.0, 3.841, 0.686], [1.92, 3.841, 2.057], [1.92, 5.762, 3.428], [0.0, 5.762, 4.799], [0.0, 3.841, 6.17], [1.92, 3.841, 7.541], [1.92, 5.762, 8.912], [0.0, 5.762, 10.283], [3.841, 0.0, 0.686], [5.762, 0.0, 2.057], [5.762, 1.92, 3.428], [3.841, 1.92, 4.799], [3.841, 0.0, 6.17], [5.762, 0.0, 7.541], [5.762, 1.92, 8.912], [3.841, 1.92, 10.283], [3.841, 3.841, 0.686], [5.762, 3.841, 2.057], [5.762, 5.762, 3.428], [3.841, 5.762, 4.799], [3.841, 3.841, 6.17], [5.762, 3.841, 7.541], [5.762, 5.762, 8.912], [3.841, 5.762, 10.283]]}, "structure_after_relaxing": {"cell_A": [[7.682, 0.0, 0.0], [0.0, 7.682, 0.0], [0.0, 0.0, 10.95]], "symbols": ["Si", "Si", "Si", "Si", "Si", "Si", "Si", "Si", "Si", "Si", "Si", "Si", "Si", "Si", "Si", "Si", "Si", "Si", "Si", "Ge", "Si", "Ge", "Si", "Ge", "Si", "Si", "Si", "Si", "Si", "Si", "Ge", "Si"], "positions_A": [[0.004, 0.0, 0.683], [1.913, -0.003, 2.058], [1.897, 1.924, 3.397], [0.007, 1.924, 4.779], [0.028, -0.001, 6.129], [1.913, -0.007, 7.528], [1.898, 1.921, 8.876], [0.005, 1.925, 10.267], [0.007, 3.842, 0.688], [1.913, 3.845, 2.058], [1.916, 5.758, 3.423], [0.004, 5.758, 4.786], [0.004, 3.841, 6.149], [1.914, 3.848, 7.529], [1.916, 5.761, 8.902], [0.027, 5.759, 10.289], [3.837, -0.019, 0.709], [5.769, -0.007, 2.053], [5.785, 1.92, 3.401], [3.834, 1.923, 4.78], [3.813, -0.021, 6.154], [5.768, 0.017, 7.506], [5.785, 1.944, 8.895], [3.838, 1.925, 10.269], [3.834, 3.861, 0.714], [5.769, 3.849, 2.053], [5.765, 5.762, 3.428], [3.837, 5.757, 4.787], [3.837, 3.86, 6.175], [5.769, 3.824, 7.508], [5.764, 5.736, 8.924], [3.813, 5.759, 10.292]]}}, "superlattice_before_relaxing": {"cell_A": [[7.682, 0.0, 0.0], [0.0, 7.682, 0.0], [0.0, 0.0, 32.974]], "symbols": ["Si", "Si", "Si", "Ge", "Ge", "Si", "Si", "Si", "Si", "Si", "Si", "Si", "Ge", "Si", "Ge", "Si", "Si", "Si", "Si", "Si", "Ge", "Si", "Si", "Si", "Si", "Ge", "Ge", "Si", "Si", "Ge", "Si", "Si", "Si", "Si", "Si", "Ge", "Si", "Si", "Si", "Si", "Si", "Si", "Si", "Si", "Si", "Ge", "Ge", "Si", "Si", "Si", "Si", "Si", "Si", "Si", "Si", "Si", "Si", "Si", "Si", "Si", "Si", "Si", "Si", "Si", "Si", "Si", "Si", "Ge", "Si", "Ge", "Si", "Ge", "Si", "Si", "Si", "Si", "Si", "Si", "Ge", "Si", "Si", "Si", "Si", "Si", "Si", "Si", "Si", "Si", "Si", "Si", "Si", "Ge", "Si", "Si", "Si", "Si"], "positions_A": [[0.004, 0.008, 0.696], [1.928, 7.679, 2.059], [1.948, 1.92, 3.406], [0.002, 1.912, 4.779], [0.003, 7.664, 6.235], [1.925, 0.024, 7.614], [1.925, 1.92, 8.973], [0.011, 1.918, 10.343], [0.024, 3.835, 0.669], [1.924, 3.845, 2.053], [1.925, 5.763, 3.429], [0.031, 5.769, 4.81], [0.024, 3.858, 6.206], [1.948, 3.817, 7.593], [1.928, 5.762, 8.978], [7.667, 5.765, 10.369], [3.837, 0.003, 0.69], [5.754, 0.023, 2.045], [5.732, 1.9, 3.431], [3.836, 1.936, 4.802], [3.838, 0.006, 6.212], [5.757, 7.679, 7.631], [5.759, 1.901, 8.999], [3.832, 1.914, 10.348], [3.818, 3.839, 0.665], [5.759, 3.816, 2.037], [5.758, 5.783, 3.456], [3.81, 5.745, 4.829], [3.817, 3.833, 6.185], [5.732, 3.844, 7.61], [5.755, 5.782, 9.005], [3.857, 5.769, 10.373], [0.004, 0.008, 11.729], [1.928, 7.679, 13.092], [1.948, 1.92, 14.44], [0.002, 1.912, 15.812], [0.024, 3.835, 11.703], [1.924, 3.845, 13.086], [1.925, 5.763, 14.462], [0.031, 5.769, 15.843], [3.837, 0.003, 11.723], [5.754, 0.023, 13.078], [5.732, 1.9, 14.464], [3.836, 1.936, 15.835], [3.818, 3.839, 11.698], [5.759, 3.816, 13.07], [5.758, 5.783, 14.489], [3.81, 5.745, 15.862], [0.004, 0.0, 17.232], [1.913, 7.679, 18.607], [1.897, 1.924, 19.946], [0.007, 1.924, 21.329], [0.028, 7.681, 22.678], [1.913, 7.675, 24.078], [1.898, 1.921, 25.425], [0.005, 1.925, 26.817], [0.007, 3.842, 17.238], [1.913, 3.845, 18.608], [1.916, 5.758, 19.973], [0.004, 5.758, 21.336], [0.004, 3.841, 22.699], [1.914, 3.848, 24.078], [1.916, 5.761, 25.452], [0.027, 5.759, 26.839], [3.837, 7.663, 17.259], [5.769, 7.675, 18.602], [5.785, 1.92, 19.951], [3.834, 1.923, 21.329], [3.813, 7.661, 22.704], [5.768, 0.017, 24.056], [5.785, 1.944, 25.445], [3.838, 1.925, 26.819], [3.834, 3.861, 17.264], [5.769, 3.849, 18.603], [5.765, 5.762, 19.978], [3.837, 5.757, 21.337], [3.837, 3.86, 22.725], [5.769, 3.824, 24.058], [5.764, 5.736, 25.473], [3.813, 5.759, 26.841], [0.004, 0.0, 28.182], [1.913, 7.679, 29.557], [1.897, 1.924, 30.896], [0.007, 1.924, 32.278], [0.007, 3.842, 28.187], [1.913, 3.845, 29.557], [1.916, 5.758, 30.922], [0.004, 5.758, 32.285], [3.837, 7.663, 28.208], [5.769, 7.675, 29.552], [5.785, 1.92, 30.901], [3.834, 1.923, 32.279], [3.834, 3.861, 28.214], [5.769, 3.849, 29.552], [5.765, 5.762, 30.927], [3.837, 5.757, 32.286]]}, "superlattice_after_relaxing": {"cell_A": [[7.682, 0.0, 0.0], [0.0, 7.682, 0.0], [0.0, 0.0, 32.974]], "symbols": ["Si", "Si", "Si", "Ge", "Ge", "Si", "Si", "Si", "Si", "Si", "Si", "Si", "Ge", "Si", "Ge", "Si", "Si", "Si", "Si", "Si", "Ge", "Si", "Si", "Si", "Si", "Ge", "Ge", "Si", "Si", "Ge", "Si", "Si", "Si", "Si", "Si", "Ge", "Si", "Si", "Si", "Si", "Si", "Si", "Si", "Si", "Si", "Ge", "Ge", "Si", "Si", "Si", "Si", "Si", "Si", "Si", "Si", "Si", "Si", "Si", "Si", "Si", "Si", "Si", "Si", "Si", "Si", "Si", "Si", "Ge", "Si", "Ge", "Si", "Ge", "Si", "Si", "Si", "Si", "Si", "Si", "Ge", "Si", "Si", "Si", "Si", "Si", "Si", "Si", "Si", "Si", "Si", "Si", "Si", "Ge", "Si", "Si", "Si", "Si"], "positions_A": [[0.001, 0.005, 0.692], [1.928, 7.675, 2.054], [1.951, 1.919, 3.4], [0.0, 1.912, 4.772], [0.002, 7.668, 6.242], [1.926, 0.026, 7.623], [1.926, 1.921, 8.984], [0.011, 1.919, 10.353], [0.029, 3.838, 0.659], [1.922, 3.85, 2.054], [1.92, 5.765, 3.434], [0.032, 5.771, 4.82], [0.025, 3.855, 6.211], [1.95, 3.815, 7.6], [1.928, 5.761, 8.988], [7.666, 5.764, 10.381], [3.839, -0.028, 0.688], [5.753, 0.013, 2.042], [5.728, 1.902, 3.418], [3.837, 1.937, 4.8], [3.838, 0.008, 6.217], [5.756, 7.681, 7.642], [5.757, 1.901, 9.012], [3.831, 1.914, 10.362], [3.811, 3.871, 0.667], [5.76, 3.829, 2.028], [5.761, 5.783, 3.465], [3.808, 5.745, 4.832], [3.816, 3.833, 6.188], [5.73, 3.844, 7.619], [5.754, 5.782, 9.018], [3.857, 5.77, 10.389], [0.006, 0.009, 11.737], [1.922, 7.68, 13.11], [1.943, 1.921, 14.46], [0.006, 1.915, 15.859], [0.024, 3.834, 11.718], [1.925, 3.843, 13.102], [1.923, 5.761, 14.477], [0.028, 5.765, 15.865], [3.835, 0.006, 11.741], [5.76, 0.027, 13.087], [5.739, 1.893, 14.488], [3.835, 1.914, 15.855], [3.817, 3.837, 11.713], [5.758, 3.812, 13.09], [5.76, 5.789, 14.497], [3.814, 5.766, 15.872], [0.011, -0.029, 17.247], [1.922, 7.675, 18.605], [1.897, 1.928, 19.931], [0.007, 1.925, 21.315], [0.029, 7.678, 22.662], [1.912, 7.675, 24.068], [1.897, 1.921, 25.417], [0.005, 1.926, 26.81], [0.002, 3.868, 17.235], [1.922, 3.846, 18.582], [1.928, 5.752, 19.961], [0.004, 5.755, 21.314], [0.004, 3.842, 22.685], [1.913, 3.847, 24.069], [1.917, 5.76, 25.444], [0.028, 5.757, 26.833], [3.831, 7.684, 17.231], [5.761, 7.672, 18.588], [5.786, 1.92, 19.936], [3.835, 1.925, 21.316], [3.813, 7.663, 22.695], [5.77, 0.017, 24.047], [5.786, 1.945, 25.438], [3.837, 1.926, 26.814], [3.84, 3.837, 17.218], [5.76, 3.849, 18.587], [5.754, 5.76, 19.965], [3.838, 5.755, 21.335], [3.838, 3.857, 22.718], [5.77, 3.823, 24.048], [5.765, 5.733, 25.467], [3.812, 5.756, 26.837], [0.001, 0.001, 28.171], [1.911, 7.68, 29.542], [1.895, 1.911, 30.895], [0.006, 1.914, 32.281], [0.01, 3.841, 28.185], [1.91, 3.844, 29.566], [1.91, 5.772, 30.918], [0.003, 5.77, 32.296], [3.84, 7.662, 28.202], [5.771, 7.676, 29.547], [5.787, 1.921, 30.898], [3.835, 1.917, 32.276], [3.831, 3.861, 28.216], [5.772, 3.849, 29.55], [5.772, 5.763, 30.923], [3.837, 5.768, 32.269]]}, "run_times": ["r²SCAN+rVV10 relaxation of a strained layer in VASP, 2 runs (32 atoms): 632 to 1,002 s each on 16 vCPUs (Intel Xeon).", "r²SCAN and HSE06 levels of a strained layer in VASP, 2 runs (32 atoms): 923 to 1,385 s each on 16 vCPUs (AMD EPYC).", "r²SCAN levels of a strained layer, without and with spin–orbit coupling, in VASP, 2 runs (32 atoms): 376 to 451 s each on 16 vCPUs (Intel Xeon).", "r²SCAN relaxation of the superlattice in VASP (96 atoms): 693 s on 60 vCPUs (Intel Xeon)."]}